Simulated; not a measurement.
{"formula": "ZrCo2Cu", "space_group": "P4/mmm", "property": "magnetic moments under pressure", "method": {"name": "r²SCAN, from cells of slightly less and more volume with the shape and atoms relaxed, at 0 K", "program": "dft", "known_error": "In our tests of r²SCAN on three strongly magnetic metals, the net moment's fall with pressure was within 12% of the measured one in two of them, but three times too small in YFe₂, and in 29 crystals whose d ln m/d ln V was 1 or more, another meta-GGA found no magnetic order in half, and typically differed by a factor of two in the rest."}, "notes": ["The remaining notes are on the crystal's structure and ground state.", "r²SCAN puts the magnetic metals Cr, Fe and Co too low in energy beside many of their compounds, so one that has been made can seem unstable, most of all where that element is among its competing phases.", "r²SCAN can give a metal moments that are too large, or that the real one lacks, and can choose the wrong order."], "values": {"log_moment_slope_with_log_volume": 2.71, "hydrostatic_bulk_modulus_GPa": 169}, "structure": {"cell": {"a": 3.847, "c": 3.528}, "sites": [["Zr", "1a", 0, 0, 0], ["Co", "2e", 0, 0.5, 0.5], ["Cu", "1c", 0.5, 0.5, 0]], "relaxed_in": "r²SCAN", "starting_structure": "a calculated one from the Alexandria database"}, "ground_state": {"method": "r²SCAN", "program": "dft", "energy_above_hull_meV_per_atom": 194, "magnetic_order": "ferromagnetic"}, "notes_on_the_results": {"notes": ["With 2% less and more volume (steps of 0.02 in ln V), and the shape and atoms relaxed, in the same magnetic order, the pressure changes by +3.53 and −3.22 GPa, which is a bulk modulus of 169 GPa. Each 1% of volume changes a by 0.32% and c by 0.37%.", "The integral of the spin density's size, which is 0.57 μB per atom, changes by −5.33% when squeezed and by +5.52% when stretched, so d ln m/d ln V is 2.71. The net moment changes by −0.013 and +0.010 μB per formula unit."]}, "run_times": {"this_property": ["r²SCAN relaxation in a fixed cell, 7 runs (4 atoms, 3,744 k-points, spin-polarised, 1 step): 6 to 20 s each on 16 vCPUs, summing to 1.7 min."]}}